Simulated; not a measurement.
{"formula": "TaNi2Te2Se", "space_group": "P2_1/m", "property": "plasma frequency and Fermi velocity", "method": {"name": "r²SCAN+rVV10", "program": "The DFT code and BoltzTraP2 26.3.1", "known_error": "In our tests on 28 metals, its plasma frequencies missed the measured ones by 13% in the median and were mostly too high, most of all in the magnets Fe and FeSn, at 1.7 and 2.6 times the measured."}, "notes": ["BoltzTraP2 interpolated the bands from 608 irreducible k-points. The sums over the Fermi surface are at 300 K, without spin–orbit coupling. The plasma frequency is Drude's, unscreened. All electrons are taken to have one mean free path λ, which isn't calculated. Correlations that make electrons heavier are left out."], "structure": {"cell": {"a": 7.346, "b": 3.698, "c": 10.045, "beta": 108.1}, "sites": [["Ni", "2e", 0.0448, 0.25, 0.433], ["Ni", "2e", 0.592, 0.25, 0.0879], ["Ta", "2e", 0.2115, 0.25, 0.7065], ["Te", "2e", 0.7126, 0.25, 0.4918], ["Te", "2e", 0.9606, 0.25, 0.1656], ["Se", "2e", 0.5583, 0.25, 0.8441]], "relaxed_in": "r²SCAN+rVV10", "starting_structure": "a calculated one, made by putting other elements into a structure from the Materials Project or the Crystallography Open Database and relaxing it with the learned potential PET-OMat"}, "values": {"plasma_frequency_eV": 1.76, "rms_fermi_velocity_1e5_m_per_s": 2.31, "resistivity_times_mean_free_path_1e-16_ohm_m2": 39.9, "lowest_plasma_frequency_eV": 1.07, "highest_plasma_frequency_eV": 2.46, "resistivity_times_mean_free_path_along_best_axis_1e-16_ohm_m2": 21.9, "resistivity_times_mean_free_path_along_worst_axis_1e-16_ohm_m2": 89.2}, "ground_state": {"method": "r²SCAN+rVV10", "program": "dft", "energy_above_hull_meV_per_atom": 18, "magnetic_order": "none"}, "notes_on_the_results": {"notes": ["The plasma frequency is 2.46 eV along b, 1.44 at 17° from [101] and 1.07 along [10−1], with a root mean square of 1.76. On their own k-mesh, these sums have 0.48 states per eV and atom at the Fermi level.", "The resistivity times λ is 21.9 × 10⁻¹⁶ Ω m² along b, 54.6 at 15° from [101] and 89.2 at 3° from [10−1], with a harmonic mean of 39.9."]}, "run_times": {"this_property": ["r²SCAN+rVV10 single point with band energies, 5 runs (12 atoms, 168 k-points): from 18 s (bands at 95 k-points) to 60 s (bands at 608 k-points) on 16 vCPUs, summing to 2.7 min.", "BoltzTraP2, band interpolation and Boltzmann transport, 3 runs (12 atoms, 6 bands): from 2 s (95 irreducible k-points) to 3 s (608 irreducible k-points) on 4 vCPUs (Intel Xeon), summing to 7 s.", "Together these used 43 vCPU-minutes."]}}